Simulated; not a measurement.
{"formula": "P4S6", "space_group": "P2_1/c", "property": "electric field gradients and quadrupole couplings", "method": {"name": "r²SCAN+rVV10", "program": "dft", "known_error": "In our tests on 74 crystals, 83 quadrupole couplings of various elements lay typically 10% from the measured ones, and within 25% four times in five, though small ones can be far off."}, "notes": ["The gradients are for atoms at rest. Vzz is the tensor's principal value of largest size. A coupling is the size of eQVzz/h, for the isotope's tabulated quadrupole moment Q (Stone, IAEA, INDC(NDS)-0833, 2021). A site's number counts its element's sites in the structure's order.", "The remaining notes are on the crystal's structure and ground state.", "In a crystal of molecules, the gap in r²SCAN+rVV10 was typically 35 to 45% narrower than by G₀W₀ in our tests."], "structure": {"cell": {"a": 6.992, "b": 11.993, "c": 11.524, "beta": 103.84}, "sites": [["P", "4e", 0.1704, 0.0466, 0.257], ["P", "4e", 0.2321, 0.1117, 0.8532], ["P", "4e", 0.2691, 0.5624, 0.4445], ["P", "4e", 0.2805, 0.582, 0.1603], ["S", "4e", 0.0239, 0.107, 0.3898], ["S", "4e", 0.0253, 0.1245, 0.0962], ["S", "4e", 0.076, 0.6184, 0.7179], ["S", "4e", 0.3478, 0.0872, 0.7007], ["S", "4e", 0.3865, 0.6427, 0.0341], ["S", "4e", 0.4036, 0.6541, 0.3287]], "relaxed_in": "r²SCAN+rVV10", "starting_structure": "a calculated one from the Materials Project"}, "values": {"sites": {"P1": {"Vzz_1e21_V_per_m2": -12.4, "asymmetry": 0.06}, "P2": {"Vzz_1e21_V_per_m2": -11.9, "asymmetry": 0.18}, "P3": {"Vzz_1e21_V_per_m2": -11.8, "asymmetry": 0.18}, "P4": {"Vzz_1e21_V_per_m2": -4.47, "asymmetry": 0.38}, "S1": {"Vzz_1e21_V_per_m2": -20.0, "asymmetry": 0.63, "Vzz_axis": "at 90° to its shortest bond (to P)", "isotope": "33S", "quadrupole_coupling_size_MHz": 33.6, "highest_NQR_line_MHz": 17.9}, "S2": {"Vzz_1e21_V_per_m2": -19.7, "asymmetry": 0.71, "Vzz_axis": "at 86° to its shortest bond (to P)", "isotope": "33S", "quadrupole_coupling_size_MHz": 33.0, "highest_NQR_line_MHz": 17.8}, "S3": {"Vzz_1e21_V_per_m2": -20.0, "asymmetry": 0.72, "Vzz_axis": "at 86° to its shortest bond (to P)", "isotope": "33S", "quadrupole_coupling_size_MHz": 33.6, "highest_NQR_line_MHz": 18.2}, "S4": {"Vzz_1e21_V_per_m2": -20.7, "asymmetry": 0.55, "Vzz_axis": "at 87° to its shortest bond (to P)", "isotope": "33S", "quadrupole_coupling_size_MHz": 34.8, "highest_NQR_line_MHz": 18.3}, "S5": {"Vzz_1e21_V_per_m2": 17.9, "asymmetry": 0.07, "Vzz_axis": "towards a neighbouring P", "isotope": "33S", "quadrupole_coupling_size_MHz": 30.1, "highest_NQR_line_MHz": 15.1}, "S6": {"Vzz_1e21_V_per_m2": -20.7, "asymmetry": 0.57, "Vzz_axis": "at 87° to its shortest bond (to P)", "isotope": "33S", "quadrupole_coupling_size_MHz": 34.8, "highest_NQR_line_MHz": 18.3}}}, "ground_state": {"method": "r²SCAN+rVV10", "program": "dft", "energy_above_hull_meV_per_atom": 10, "magnetic_order": "none"}, "notes_on_the_results": {"notes": ["By Löwdin's projections, S3's p orbital along the axis of Vzz holds 1.80 electrons, and the two across it 1.26 each on average; S4's p orbital along the axis of Vzz holds 1.82 electrons, and the two across it 1.26 each on average; S6's p orbital along the axis of Vzz holds 1.81 electrons, and the two across it 1.27 each on average. These counts move charge from anions to cations, so they compare only between sites with like neighbours, and to about 0.03 electron. In our tests such counts followed large changes of a gradient, but not always those of about 10%."]}, "run_times": {"this_property": ["r²SCAN+rVV10 single point with electric field gradients (40 atoms, 48 k-points): 12 s on 16 vCPUs (AMD EPYC).", "r²SCAN+rVV10 single point (40 atoms, 48 k-points): 43 s on 16 vCPUs (Intel Xeon).", "Together these used 15 vCPU-minutes."]}}